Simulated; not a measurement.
{"series": "Selective deposition: a molecule's loss from a layer of EtOH [ethanol] on amorphous Al₂O₃ with 7.2 OH per nm², by each co-reactant", "what_changes": "the co-reactant", "about": "These values are gathered from the members' own records, and the series may have further members that aren't given here. A pair of members is compared in the methods that have both. The methods disagree on it if two put it in opposite orders, each by more than any stated margin, and it's otherwise too close to tell if one is within that margin. Signs are counted likewise. A percentage is null where the mean size is within the margin. Agreement between methods doesn't show that they're right.", "quantities": [{"quantity": "the energy of the fastest reaction's top, from the reactants, in eV", "methods_and_checks": ["Each member is the first loss from one small, full layer, of a molecule from its better-held half (or of the nearest pairs, for a disulfide). A molecule's going back as it came is left out of the losses by heat. Which sorts were searched depends on what lies near those molecules, such as a proton of the face's, so a difference between members may be their packings' doing. A lower path, or another reaction altogether, may exist. Plane-wave PAW DFT on slabs in the DFT code. Learned potentials proposed the structures, r²SCAN+rVV10 converged them, and any other method is a single point on those. Energies have no zero-point terms. The fastest of the searched reactions is taken for each member, by transition-state theory at 250 °C and 10 Pa, so its sort can change along the series. No rate can exceed the gas's collisions with a site. A star marks what is bound to the surface, and an amorphous face is one small patch, whose sites may not be typical. A product can fall back until its by-product leaves, or until a further step uses it up, which is assumed to take a second. An H atom that splits off an arriving molecule on a metal is assumed not to return. This method's transition states missed our check against measurements: r²SCAN+rVV10 put 18 of 19, mostly of small molecules on silicon and metals, lower against the gas than experiments do, and was off by 0.38 eV on average (76% of their mean size, or 3.7 decades in a rate at 250 °C), and rev-vdW-DF2 by 0.30 eV (59%). A second check judged r²SCAN+rVV10's mean errors by pass marks that we fixed beforehand. Its measurements are mostly of small molecules, and its desorptions mostly of weakly bound ones, near 200 K. The 55 free-energy barriers to desorption from metals were 22% off, mostly too high, which passes, but is no better than guessing one value for all (rev-vdW-DF2 was 30% off, mostly too low, and misses). Without Au and Ag r²SCAN+rVV10's error is 32%, which would miss. The 31 on bare oxides and graphite were 18% off, which passes (rev-vdW-DF2 was 29% off, and misses). The 20 prefactors of desorption were 1.5 decades off, mostly too high, which only just passes, but is no better than guessing one value for all. The 16 free-energy barriers to a first reaction on metals were 26% off, mostly too low, which misses (rev-vdW-DF2 was 26% off, mostly too low, and misses). The 14 free-energy barriers to a layer's decomposition on metals were 51% off, mostly too high, which misses, and is no better than guessing one value for all (rev-vdW-DF2 was 50% off, and misses). The worst was four times too high, in a perfect layer that left its fragments no free site, and 3 more layers gave no value. The 10 chances that a precursor reacts at a collision were 4.2 decades off, too high in 8, which misses, and is no better than guessing one value for all (rev-vdW-DF2 was 4.0 decades off, too high in 8, and misses). About half of those references are our estimates from the dose that saturates a face, whereas the calculation is for its best site. The 12 chances that H₂ or CH₄ reacts at a collision with a metal were 1.6 decades off, too high in 12, which passes (rev-vdW-DF2 was 1.0 decades off, too high in 10, and passes). The 43 full layers' densities were 27% off, which misses. On metals the outcome was right for 42 of 43 molecules that react on heating, and 18 of 27 that leave whole, which misses. Another 5 of its slowest cases hadn't ended. No rate was checked for a precursor of Mo, Ru or Hf, on a native oxide, or for any precursor on a layer. These are calculated steps on ideal slabs, and no forecast of whether or where a film grows, even where the methods agree. A rule that we built on such steps called 22 of 50 published cases of selective deposition rightly (44%), where always saying “no selectivity” gets 25."], "members": [{"member": "H₂ [hydrogen]", "note": "C₂H₅O* + H₂ → EtOH + H*. In r²SCAN+rVV10 its products lie 0.70 eV above that top, which can matter more to its rate. The layer is crowded, in that its weakest molecule gains 0.3 eV less than a lone one in r²SCAN+rVV10. Any one molecule's loss can relieve that, so a fast loss may only thin the layer.", "r²SCAN+rVV10": 1.39, "rev-vdW-DF2": 1.37, "optB88-vdW": 1.42, "HSE06-D3(BJ)": 1.42, "ωB97M-V": 1.57}, {"member": "H₂O [water]", "note": "C₂H₅O* + H₂O → EtOH + OH*. In r²SCAN+rVV10 its products lie 0.22 eV above that top, which can matter more to its rate. The layer is crowded, in that its weakest molecule gains 0.3 eV less than a lone one in r²SCAN+rVV10. Any one molecule's loss can relieve that, so a fast loss may only thin the layer.", "r²SCAN+rVV10": -0.05, "rev-vdW-DF2": 0.06, "optB88-vdW": 0.03, "HSE06-D3(BJ)": 0.11, "ωB97M-V": 0.07}], "agreement": {"margin": 0.03, "all methods": {"on_each_member's_sign": {"agree": 1, "disagree": 1}, "on_each_pair's_order": {"agree": 1, "disagree": 0}}, "rev-vdW-DF2 against r²SCAN+rVV10": {"on_each_member's_sign": {"agree": 1, "disagree": 1}, "on_each_pair's_order": {"agree": 1, "disagree": 0}, "mean_difference": 0.045, "mean_absolute_difference_as_percent_of_the_mean_size": 9.0, "mean_absolute_difference_in_changes_between_members_as_percent_of_their_mean_size": 9.0}, "optB88-vdW against r²SCAN+rVV10": {"on_each_member's_sign": {"agree": 1, "disagree": 0, "too_close_to_tell": 1}, "on_each_pair's_order": {"agree": 1, "disagree": 0}, "mean_difference": 0.055, "mean_absolute_difference_as_percent_of_the_mean_size": 7.6, "mean_absolute_difference_in_changes_between_members_as_percent_of_their_mean_size": 3.5}, "HSE06-D3(BJ) against r²SCAN+rVV10": {"on_each_member's_sign": {"agree": 1, "disagree": 1}, "on_each_pair's_order": {"agree": 1, "disagree": 0}, "mean_difference": 0.095, "mean_absolute_difference_as_percent_of_the_mean_size": 13.2, "mean_absolute_difference_in_changes_between_members_as_percent_of_their_mean_size": 9.0}, "ωB97M-V against r²SCAN+rVV10": {"on_each_member's_sign": {"agree": 1, "disagree": 1}, "on_each_pair's_order": {"agree": 1, "disagree": 0}, "mean_difference": 0.15, "mean_absolute_difference_as_percent_of_the_mean_size": 20.8, "mean_absolute_difference_in_changes_between_members_as_percent_of_their_mean_size": 4.2}}}, {"quantity": "the fastest reaction's barrier from the bound molecule, in eV", "methods_and_checks": ["Each member is the first loss from one small, full layer, of a molecule from its better-held half (or of the nearest pairs, for a disulfide). A molecule's going back as it came is left out of the losses by heat. Which sorts were searched depends on what lies near those molecules, such as a proton of the face's, so a difference between members may be their packings' doing. A lower path, or another reaction altogether, may exist. Plane-wave PAW DFT on slabs in the DFT code. Learned potentials proposed the structures, r²SCAN+rVV10 converged them, and any other method is a single point on those. Energies have no zero-point terms. The fastest of the searched reactions is taken for each member, by transition-state theory at 250 °C and 10 Pa, so its sort can change along the series. No rate can exceed the gas's collisions with a site. A star marks what is bound to the surface, and an amorphous face is one small patch, whose sites may not be typical. A product can fall back until its by-product leaves, or until a further step uses it up, which is assumed to take a second. An H atom that splits off an arriving molecule on a metal is assumed not to return. This method's transition states missed our check against measurements: r²SCAN+rVV10 put 18 of 19, mostly of small molecules on silicon and metals, lower against the gas than experiments do, and was off by 0.38 eV on average (76% of their mean size, or 3.7 decades in a rate at 250 °C), and rev-vdW-DF2 by 0.30 eV (59%). A second check judged r²SCAN+rVV10's mean errors by pass marks that we fixed beforehand. Its measurements are mostly of small molecules, and its desorptions mostly of weakly bound ones, near 200 K. The 55 free-energy barriers to desorption from metals were 22% off, mostly too high, which passes, but is no better than guessing one value for all (rev-vdW-DF2 was 30% off, mostly too low, and misses). Without Au and Ag r²SCAN+rVV10's error is 32%, which would miss. The 31 on bare oxides and graphite were 18% off, which passes (rev-vdW-DF2 was 29% off, and misses). The 20 prefactors of desorption were 1.5 decades off, mostly too high, which only just passes, but is no better than guessing one value for all. The 16 free-energy barriers to a first reaction on metals were 26% off, mostly too low, which misses (rev-vdW-DF2 was 26% off, mostly too low, and misses). The 14 free-energy barriers to a layer's decomposition on metals were 51% off, mostly too high, which misses, and is no better than guessing one value for all (rev-vdW-DF2 was 50% off, and misses). The worst was four times too high, in a perfect layer that left its fragments no free site, and 3 more layers gave no value. The 10 chances that a precursor reacts at a collision were 4.2 decades off, too high in 8, which misses, and is no better than guessing one value for all (rev-vdW-DF2 was 4.0 decades off, too high in 8, and misses). About half of those references are our estimates from the dose that saturates a face, whereas the calculation is for its best site. The 12 chances that H₂ or CH₄ reacts at a collision with a metal were 1.6 decades off, too high in 12, which passes (rev-vdW-DF2 was 1.0 decades off, too high in 10, and passes). The 43 full layers' densities were 27% off, which misses. On metals the outcome was right for 42 of 43 molecules that react on heating, and 18 of 27 that leave whole, which misses. Another 5 of its slowest cases hadn't ended. No rate was checked for a precursor of Mo, Ru or Hf, on a native oxide, or for any precursor on a layer. These are calculated steps on ideal slabs, and no forecast of whether or where a film grows, even where the methods agree. A rule that we built on such steps called 22 of 50 published cases of selective deposition rightly (44%), where always saying “no selectivity” gets 25."], "members": [{"member": "H₂ [hydrogen]", "note": "C₂H₅O* + H₂ → EtOH + H*. In r²SCAN+rVV10 its products lie 0.70 eV above that top, which can matter more to its rate. The layer is crowded, in that its weakest molecule gains 0.3 eV less than a lone one in r²SCAN+rVV10. Any one molecule's loss can relieve that, so a fast loss may only thin the layer.", "r²SCAN+rVV10": 1.47, "rev-vdW-DF2": 1.42, "optB88-vdW": 1.51, "HSE06-D3(BJ)": 1.5, "ωB97M-V": 1.67}, {"member": "H₂O [water]", "note": "C₂H₅O* + H₂O → EtOH + OH*. In r²SCAN+rVV10 its products lie 0.22 eV above that top, which can matter more to its rate. The layer is crowded, in that its weakest molecule gains 0.3 eV less than a lone one in r²SCAN+rVV10. Any one molecule's loss can relieve that, so a fast loss may only thin the layer.", "r²SCAN+rVV10": 0.81, "rev-vdW-DF2": 0.82, "optB88-vdW": 0.86, "HSE06-D3(BJ)": 0.84, "ωB97M-V": 0.91}], "agreement": {"margin": 0.03, "all methods": {"on_each_member's_sign": {"agree": 2, "disagree": 0}, "on_each_pair's_order": {"agree": 1, "disagree": 0}}, "rev-vdW-DF2 against r²SCAN+rVV10": {"on_each_member's_sign": {"agree": 2, "disagree": 0}, "on_each_pair's_order": {"agree": 1, "disagree": 0}, "mean_difference": -0.02, "mean_absolute_difference_as_percent_of_the_mean_size": 2.6, "mean_absolute_difference_in_changes_between_members_as_percent_of_their_mean_size": 9.1}, "optB88-vdW against r²SCAN+rVV10": {"on_each_member's_sign": {"agree": 2, "disagree": 0}, "on_each_pair's_order": {"agree": 1, "disagree": 0}, "mean_difference": 0.045, "mean_absolute_difference_as_percent_of_the_mean_size": 3.9, "mean_absolute_difference_in_changes_between_members_as_percent_of_their_mean_size": 1.5}, "HSE06-D3(BJ) against r²SCAN+rVV10": {"on_each_member's_sign": {"agree": 2, "disagree": 0}, "on_each_pair's_order": {"agree": 1, "disagree": 0}, "mean_difference": 0.03, "mean_absolute_difference_as_percent_of_the_mean_size": 2.6, "mean_absolute_difference_in_changes_between_members_as_percent_of_their_mean_size": 0.0}, "ωB97M-V against r²SCAN+rVV10": {"on_each_member's_sign": {"agree": 2, "disagree": 0}, "on_each_pair's_order": {"agree": 1, "disagree": 0}, "mean_difference": 0.15, "mean_absolute_difference_as_percent_of_the_mean_size": 13.2, "mean_absolute_difference_in_changes_between_members_as_percent_of_their_mean_size": 15.2}}}, {"quantity": "the fastest reaction's effective free-energy barrier G at 250 °C and 10 Pa, in eV, such that its rate for a site is (kT/h) exp(−G/kT)", "methods_and_checks": ["Each member is the first loss from one small, full layer, of a molecule from its better-held half (or of the nearest pairs, for a disulfide). A molecule's going back as it came is left out of the losses by heat. Which sorts were searched depends on what lies near those molecules, such as a proton of the face's, so a difference between members may be their packings' doing. A lower path, or another reaction altogether, may exist. Plane-wave PAW DFT on slabs in the DFT code. Learned potentials proposed the structures, r²SCAN+rVV10 converged them, and any other method is a single point on those. Energies have no zero-point terms. The fastest of the searched reactions is taken for each member, by transition-state theory at 250 °C and 10 Pa, so its sort can change along the series. No rate can exceed the gas's collisions with a site. A star marks what is bound to the surface, and an amorphous face is one small patch, whose sites may not be typical. A product can fall back until its by-product leaves, or until a further step uses it up, which is assumed to take a second. An H atom that splits off an arriving molecule on a metal is assumed not to return. This method's transition states missed our check against measurements: r²SCAN+rVV10 put 18 of 19, mostly of small molecules on silicon and metals, lower against the gas than experiments do, and was off by 0.38 eV on average (76% of their mean size, or 3.7 decades in a rate at 250 °C), and rev-vdW-DF2 by 0.30 eV (59%). A second check judged r²SCAN+rVV10's mean errors by pass marks that we fixed beforehand. Its measurements are mostly of small molecules, and its desorptions mostly of weakly bound ones, near 200 K. The 55 free-energy barriers to desorption from metals were 22% off, mostly too high, which passes, but is no better than guessing one value for all (rev-vdW-DF2 was 30% off, mostly too low, and misses). Without Au and Ag r²SCAN+rVV10's error is 32%, which would miss. The 31 on bare oxides and graphite were 18% off, which passes (rev-vdW-DF2 was 29% off, and misses). The 20 prefactors of desorption were 1.5 decades off, mostly too high, which only just passes, but is no better than guessing one value for all. The 16 free-energy barriers to a first reaction on metals were 26% off, mostly too low, which misses (rev-vdW-DF2 was 26% off, mostly too low, and misses). The 14 free-energy barriers to a layer's decomposition on metals were 51% off, mostly too high, which misses, and is no better than guessing one value for all (rev-vdW-DF2 was 50% off, and misses). The worst was four times too high, in a perfect layer that left its fragments no free site, and 3 more layers gave no value. The 10 chances that a precursor reacts at a collision were 4.2 decades off, too high in 8, which misses, and is no better than guessing one value for all (rev-vdW-DF2 was 4.0 decades off, too high in 8, and misses). About half of those references are our estimates from the dose that saturates a face, whereas the calculation is for its best site. The 12 chances that H₂ or CH₄ reacts at a collision with a metal were 1.6 decades off, too high in 12, which passes (rev-vdW-DF2 was 1.0 decades off, too high in 10, and passes). The 43 full layers' densities were 27% off, which misses. On metals the outcome was right for 42 of 43 molecules that react on heating, and 18 of 27 that leave whole, which misses. Another 5 of its slowest cases hadn't ended. No rate was checked for a precursor of Mo, Ru or Hf, on a native oxide, or for any precursor on a layer. These are calculated steps on ideal slabs, and no forecast of whether or where a film grows, even where the methods agree. A rule that we built on such steps called 22 of 50 published cases of selective deposition rightly (44%), where always saying “no selectivity” gets 25."], "members": [{"member": "H₂ [hydrogen]", "note": "C₂H₅O* + H₂ → EtOH + H*. In r²SCAN+rVV10 its products lie 0.70 eV above that top, which can matter more to its rate. In r²SCAN+rVV10 that rate is 10^-13.0 s⁻¹. The layer is crowded, in that its weakest molecule gains 0.3 eV less than a lone one in r²SCAN+rVV10. Any one molecule's loss can relieve that, so a fast loss may only thin the layer.", "r²SCAN+rVV10": 2.7, "rev-vdW-DF2": 2.57, "optB88-vdW": 2.74, "HSE06-D3(BJ)": 2.59, "ωB97M-V": 2.76}, {"member": "H₂O [water]", "note": "C₂H₅O* + H₂O → EtOH + OH*. In r²SCAN+rVV10 its products lie 0.22 eV above that top, which can matter more to its rate. In r²SCAN+rVV10 that rate is 10^1.2 s⁻¹. The layer is crowded, in that its weakest molecule gains 0.3 eV less than a lone one in r²SCAN+rVV10. Any one molecule's loss can relieve that, so a fast loss may only thin the layer.", "r²SCAN+rVV10": 1.23, "rev-vdW-DF2": 1.34, "optB88-vdW": 1.31, "HSE06-D3(BJ)": 1.39, "ωB97M-V": 1.35}], "agreement": {"margin": 0.05, "all methods": {"on_each_member's_sign": {"agree": 2, "disagree": 0}, "on_each_pair's_order": {"agree": 1, "disagree": 0}}, "rev-vdW-DF2 against r²SCAN+rVV10": {"on_each_member's_sign": {"agree": 2, "disagree": 0}, "on_each_pair's_order": {"agree": 1, "disagree": 0}, "mean_difference": -0.01, "mean_absolute_difference_as_percent_of_the_mean_size": 6.1, "mean_absolute_difference_in_changes_between_members_as_percent_of_their_mean_size": 16.3}, "optB88-vdW against r²SCAN+rVV10": {"on_each_member's_sign": {"agree": 2, "disagree": 0}, "on_each_pair's_order": {"agree": 1, "disagree": 0}, "mean_difference": 0.06, "mean_absolute_difference_as_percent_of_the_mean_size": 3.1, "mean_absolute_difference_in_changes_between_members_as_percent_of_their_mean_size": 2.7}, "HSE06-D3(BJ) against r²SCAN+rVV10": {"on_each_member's_sign": {"agree": 2, "disagree": 0}, "on_each_pair's_order": {"agree": 1, "disagree": 0}, "mean_difference": 0.025, "mean_absolute_difference_as_percent_of_the_mean_size": 6.9, "mean_absolute_difference_in_changes_between_members_as_percent_of_their_mean_size": 18.4}, "ωB97M-V against r²SCAN+rVV10": {"on_each_member's_sign": {"agree": 2, "disagree": 0}, "on_each_pair's_order": {"agree": 1, "disagree": 0}, "mean_difference": 0.09, "mean_absolute_difference_as_percent_of_the_mean_size": 4.6, "mean_absolute_difference_in_changes_between_members_as_percent_of_their_mean_size": 4.1}}}]}